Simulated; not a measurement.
{"formula": "ZnCO3", "space_group": "R-3c", "property": "lattice thermal conductivity", "of": {"temperature_K": 300}, "method": {"name": "the phonons' Boltzmann equation with three-phonon, four-phonon and isotope scattering, and wave-like tunnelling between branches, on forces from r²SCAN", "program": "The DFT code, phono3py 4.13 and FourPhonon 1.3, with our own scripts for the force constants", "known_error": "In our test of r²SCAN near 300 K on 44 crystals that are bonded in three dimensions, it lay typically 13% above single crystals' measured values and 50% above polycrystals', and one in ten was off by a factor of 2."}, "notes": ["The conductivity is a mean over directions, for the perfect lattice as it is at 0 K, whether or not that survives to this temperature.", "The force constants were fitted to the forces in 96 randomly displaced supercells, with Born charges found by perturbation theory with r²SCAN.", "The strongest bonds set the cubic forces' share, which says little of a loosely held atom.", "The carriers' medians are weighted by the heat that each mode carries, and that of the free path needn't be the product of the other two. These medians follow whichever modes still carry the heat, so more scattering can raise them.", "Branches are counted from the lowest at each wavevector.", "The phonons' mesh has 1,089 wavevectors, and a listed mode's share of the heat is that of all its equivalent wavevectors together. The modes nearest Γ also stand for the longer waves that the mesh misses, so their shares, and those of the lowest frequencies, depend on the mesh.", "Tunnelling between branches is in the conductivity, and is left out of the shares of the heat and of the medians.", "The grains' walls are taken to scatter every phonon. The values by axis within one grain have the bulk crystal's tunnelling.", "Wavevectors q are in the reciprocal axes of the conventional cell.", "The remaining notes are on the crystal's structure and ground state.", "The gap in r²SCAN is typically 20 to 30% too narrow, by our tests."], "caution": "The crystal's structure or ground state is in some doubt; see the notes after the results.", "values": {"conductivity_W_per_m_K": 5.3, "conductivity_by_axis_W_per_m_K": {"a": 5.2, "b": 5.2, "c": 5.4}, "isotopically_pure_conductivity_W_per_m_K": 5.3, "conductivity_in_100_nm_grains_W_per_m_K": 4.1, "conductivity_by_axis_within_one_100_nm_grain_W_per_m_K": {"a": 4.2, "b": 4.2, "c": 3.9}, "frequency_below_which_heat_is_carried_in_100_nm_grains_cm-1": {"50%": 104, "90%": 256}, "percent_of_heat_by_the_lowest_three_branches_in_100_nm_grains": 66, "lattice_thermal_diffusivity_mm2_per_s": 1.9, "isochoric_heat_capacity_MJ_per_m3_K": 2.77, "heat_carriers": {"median_free_path_nm": 14, "median_speed_km_per_s": 3.2, "median_lifetime_ps": 3.8, "percent_of_heat_capacity_that_carries_half_the_heat": 1.5}, "frequency_below_which_heat_is_carried_cm-1": {"50%": 89, "90%": 238}, "percent_of_heat_by_frequency_cm-1": {"0 to 50": 20, "50 to 100": 36, "100 to 150": 20, "150 to 200": 9, "200 to 250": 6, "250 to 300": 4, "over 300": 4}, "percent_of_heat_by_branch": {"1": 23, "2": 21, "3": 28, "4": 3, "5": 4, "6": 2, "7 to 30": 18}, "modes_that_carry_the_most_heat": [{"branch": 3, "at": "q = (0, 0, 1/3)", "equivalent_wavevectors": 2, "frequency_cm-1": 45, "speed_km_per_s": 6.0, "lifetime_ps": 51, "percent_of_heat": 5.8}, {"branch": 3, "at": "q = (1/11, 0, 0)", "equivalent_wavevectors": 6, "frequency_cm-1": 58, "speed_km_per_s": 7.5, "lifetime_ps": 11, "percent_of_heat": 5.5}, {"branch": 3, "at": "q = (0, 1/11, 1/3)", "equivalent_wavevectors": 6, "frequency_cm-1": 68, "speed_km_per_s": 6.4, "lifetime_ps": 10.0, "percent_of_heat": 3.2}, {"branch": 2, "at": "q = (1/11, 0, 1/3)", "equivalent_wavevectors": 6, "frequency_cm-1": 38, "speed_km_per_s": 3.5, "lifetime_ps": 31, "percent_of_heat": 3.0}, {"branch": 2, "at": "q = (1/11, 0, 0)", "equivalent_wavevectors": 6, "frequency_cm-1": 30, "speed_km_per_s": 4.0, "lifetime_ps": 19, "percent_of_heat": 2.7}, {"branch": 1, "at": "q = (1/11, 0, 1/3)", "equivalent_wavevectors": 6, "frequency_cm-1": 35, "speed_km_per_s": 3.4, "lifetime_ps": 23, "percent_of_heat": 2.1}, {"branch": 1, "at": "q = (0, 1/11, 1/3)", "equivalent_wavevectors": 6, "frequency_cm-1": 39, "speed_km_per_s": 3.5, "lifetime_ps": 21, "percent_of_heat": 2.0}, {"branch": 1, "at": "q = (1/11, 0, 0)", "equivalent_wavevectors": 6, "frequency_cm-1": 24, "speed_km_per_s": 3.1, "lifetime_ps": 19, "percent_of_heat": 1.6}], "heat_capacity_weighted_anharmonic_linewidth_percent_of_frequency": 2.3, "cubic_forces_at_classical_thermal_displacements_percent_of_harmonic": 13, "four_phonon_percent_of_heat_carrying_phonons_scattering": 8, "tunnelling_percent_of_conductivity": 7}, "measured": ["Measured: thermal conductivity 3.43 W/(m K) (polycrystal, 97% dense, 308 K, steady state).", "Measured: thermal conductivity 3.31 W/(m K) (polycrystal, 99% dense, 308 K, measured on a machined disk).", "Measured: thermal conductivity 2.56 W/(m K) (smithsonite, 298 K).", "Measured: thermal conductivity 3.47 W/(m K) (polycrystal, 308 K, Birch-type apparatus on machined disks)."], "structure": {"cell": {"a": 4.65, "c": 14.959}, "sites": [["Zn", "6b", 0, 0, 0], ["C", "6a", 0, 0, 0.25], ["O", "18e", 0.2763, 0, 0.25]], "relaxed_in": "r²SCAN", "starting_structure": "a measured one from the Crystallography Open Database"}, "ground_state": {"method": "r²SCAN", "program": "dft", "energy_above_hull_meV_per_atom": 0, "magnetic_order": "none"}, "notes_on_the_results": {"notes": ["The conductivity would be 9% higher without four-phonon scattering, and 2% higher in the relaxation-time approximation.", "Our own correction for the longest sound waves, which phono3py's mesh samples poorly, gives 12% of the conductivity.", "Tunnelling isn't calculated again for the mean values without four-phonon scattering, with one isotope of each element and in grains, but is held at 0.35 W/(m K).", "By the fitted force constants, the lowest optical mode at Γ is 155 cm⁻¹, moving the atoms mostly along c, with 53% of its kinetic energy on O and 39% on Zn; and the lowest mode of the waves that double the cell, at q = (0, 0, 3/2), is 101 cm⁻¹, moving the atoms mostly perpendicular to c, with 61% of its kinetic energy on Zn and 31% on O.", "A separate calculation of its harmonic spectrum, by frozen waves, found no imaginary mode at its own wavevectors.", "The remaining notes are on the crystal's structure and ground state.", "Learned potentials relaxed some other structures of this formula and put them higher, and DFT didn't calculate them, so one may still be lower."]}, "run_times": {"this_property": ["Drawing of randomly displaced supercells: 2 s on 4 vCPUs (AMD EPYC).", "r²SCAN single point, 88 runs: from 8 s (30 atoms, 9 k-points) to 22 s (50 atoms, 9 k-points) on 4 vCPUs (AMD EPYC), summing to 23 min.", "r²SCAN single point, 12 runs (50 atoms, 12 k-points): 6 to 11 s each on 16 vCPUs (AMD EPYC), summing to 1.7 min.", "r²SCAN DFPT permittivity and Born charges with their ground state (10 atoms, 100 k-points, further k-points of its own for the field's response): 10 s on 4 vCPUs (AMD EPYC).", "phono3py and FourPhonon, phonon Boltzmann transport with three-phonon scattering and randomly sampled four-phonon processes, after a fit of force constants to given forces (10 atoms, 1,089 three-phonon q-points): 4.0 min on 16 vCPUs (AMD EPYC).", "Together these used 3.0 vCPU-hours."]}}